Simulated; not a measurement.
{"formula": "Mn3Fe", "space_group": "Cmmm", "property": "orbital make-up of the electronic states", "method": {"name": "r²SCAN, with Löwdin's projections of the states", "program": "our DFT code", "known_error": "In our tests on 61 crystals, our DFT code and VASP agreed within 0.05 eV on a centre and 1 point on a share nine times in ten, but another choice of orbitals often changes a share by 10 to 60% of itself, and typically moves a centre by 0.1 eV, or by 0.3 for an early metal's d and 0.7 for a metal's p."}, "notes": ["Our DFT code projects the states on free atoms' orbitals, made orthogonal by Löwdin's method, and our own script averages over energy, so counts and shares are approximate.", "A shell's centre is the mean energy of the middle 80% of its filled states, over all its element's atoms, and its marks are the means around their 10% and 90% points. Its count includes its share of the bonds, so a formally empty shell has one too.", "Energies are from the Fermi level, and states are counted down to −12 eV. A shell may have gaps between its marks, so its centre is a mean and needn't be a level. Weight in a distant band can pull a mark far out, and the centre too.", "Densities of states are of both spins, and are converged to about 5%, except beside narrow peaks and in dips. Those at the Fermi level are averaged over about 0.1 eV, so beside a steep edge they take in its tail.", "The rest of the states lies in shells that aren't named, such as most elements' outer s, or in no orbital, as between the atoms. Most metals' empty p shells aren't projected on, so their neighbours' counts and shares take in part of that weight.", "The remaining notes are on the crystal's structure and ground state.", "r²SCAN puts the magnetic metals Cr, Fe and Co too low in energy beside many of their compounds, so one that has been made can seem unstable, most of all where that element is among its competing phases.", "r²SCAN can give a metal moments that are too large, or that the real one lacks, and can choose the wrong order.", "r²SCAN's large moments on Mn made several metals' volumes over 5% too large in our tests."], "caution": "The crystal's structure or ground state is in some doubt; see the notes after the results.", "structure": {"cell": {"a": 5.342, "b": 7.576, "c": 2.67}, "sites": [["Mn", "2a", 0, 0, 0], ["Mn", "4f", 0.25, 0.25, 0.5], ["Fe", "2b", 0.5, 0, 0]], "relaxed_in": "r²SCAN", "starting_structure": "a calculated one from the Alexandria database"}, "values": {"filled_shells": {"Mn 3d": {"electrons_per_atom": 5.7, "centre_eV": -2.48, "lower_mark_eV": -4.3, "upper_mark_eV": -0.8}, "Fe 3d": {"electrons_per_atom": 6.7, "centre_eV": -2.73, "lower_mark_eV": -4.4, "upper_mark_eV": -0.7}}, "states_at_the_fermi_level_per_eV_per_atom": 0.63, "mean_states_per_eV_per_atom_in_ranges_from_the_fermi_level": {"−1.5 to 0 eV": 1.16, "−0.3 to 0 eV": 0.71, "0 to 0.3 eV": 0.58, "0 to 1.5 eV": 0.85}, "shares_at_the_fermi_level_percent": {"Mn 3d": 54, "Fe 3d": 29, "the rest": 17}, "states_at_the_fermi_level_per_eV_per_atom_of_its_element": {"Mn 3d": 0.45, "Fe 3d": 0.73}}, "ground_state": {"method": "r²SCAN", "program": "our DFT code", "energy_above_hull_meV_per_atom": 93, "magnetic_order": "antiferromagnetic"}, "notes_on_the_results": {"notes": ["Within 1.5 eV of the Fermi level the density of states, per eV and atom and averaged over about 0.1 eV, is highest (1.76) at −1.45 eV. It stays above half of that from −2.03 to −0.43 eV, which reaches beyond those 1.5 eV. Within 1.5 eV of the Fermi level it is lowest (0.38) at +0.35 eV.", "The remaining notes are on the crystal's structure and ground state.", "Another structure of this formula, one built by analogy with a form of FeNi₃, in space group P4/mmm, lies 43 meV per atom below the crystal.", "In its magnetic order, a distortion shifts atoms by up to 0.06 Å, which is averaged out in the structure that is given."]}, "run_times": {"this_property": ["Our DFT code, r²SCAN single point with density of states (8 atoms, 455 k-points, 2,592-point k-mesh for the density of states, spin-polarised): 47 s on 16 vCPUs (AMD EPYC)."]}}